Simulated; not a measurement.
{"material": "amorphous SiO₂/largely crystalline HfO₂ with an oxide layer of 75% Li and 25% Pb", "family": "dipole layers between amorphous silica and largely crystalline hafnia", "design": {"dopant": "Li", "codopant": "Pb", "share": 25}, "added_cations_1e14_per_cm2": {"Li": 5.44, "Pb": 1.81}, "method": "Learned potentials made this structure. NEP89 quenched the two films, and PET-MAD relaxed them, and then, with every mass set to 25 u, melted the middle of the stack at 5000 K, held it at 3200 K for 4.5 ps, cooled it to 1400 K in 9 ps and then to 100 K, and relaxed it. r²SCAN at 500 eV (PAW, Γ point, dipole correction) then relaxed it for up to 12 steps, towards 0.12 eV/Å. Atoms tagged 0 stayed where the potentials put them, and those tagged 2 moved as one body. The undoped stacks' and crystalline oxides' values were calculated beforehand in the DFT code, with the same PAW files. A threshold shift is the vacuum step of a blank, which is the same stack with a layer of HfO₂, less this stack's.", "check_against_measurements": "This method missed its check: for six elements, differences between mean shifts were 0.32 V off, where 0.25 was allowed and predicting no change gives 0.44. That supports a large change's direction, and not its size. The other quantities are unchecked. No measured shift was compared for Li. No measured shift was compared for Pb.", "limits": "There is no silicon channel, gate metal or fixed charge, and the layer was put at the interface by hand. The potentials have no explicit long-range electrostatics. PET-MAD's energies favour large dipoles more than r²SCAN's do, so it probably exaggerates differences between layers. The slab's free faces can set its gap. The melt's height is fixed by an assumed volume for each oxide, which the added thickness mostly repeats.", "note": "This is one small glass. Its step scatters from glass to glass by 0.6 to 1.2 V, depending on the layer, so only the mean of many is a prediction. A state's shares are as the DFT code divides it among the atoms, and another division would give other shares.", "zero_of_the_shifts": "The blank only adds HfO₂ to HfO₂, which should shift nothing, yet its vacuum step lies 0.26 ± 0.05 V from that of the stack with no layer, for an unknown cause. So the zero of these shifts is unsure by about that much, and those from the blank were mostly more negative than the measured ones.", "threshold_shift_of_all_cells_V": {"mean": -0.996, "standard_error": 0.079, "cells": 126, "mean_from_the_stack_with_no_layer": -0.726}, "r2SCAN": {"vacuum_step_hafnia_less_silica_eV": -0.781, "slab_gap_eV": 3.76, "highest_filled_state_shares": {"O": 0.9, "Si": 0.02, "Hf": 0.01, "Pb": 0.05, "Li": 0.02}, "lowest_empty_state_shares": {"O": 0.47, "Si": 0.0, "Hf": 0.53, "Pb": 0.0, "Li": 0.0}, "threshold_shift_V": -0.713, "largest_force_left_eV_per_angstrom": 0.11, "dopants": {"Li": {"effective_coordination_number": 3.26, "oxygen_bond_angstrom": 2.006, "share_of_its_oxygens_on_Si": 0.24, "share_of_its_oxygens_on_Hf": 0.76}, "Pb": {"effective_coordination_number": 3.08, "oxygen_bond_angstrom": 2.35, "share_of_its_oxygens_on_Si": 0.86, "share_of_its_oxygens_on_Hf": 0.29}}, "Si_O_Si_bridges": 44, "oxygens_on_one_Si": 8, "O_O_bonds": 0}, "HSE06_on_that_structure": {"vacuum_step_hafnia_less_silica_eV": -0.916, "slab_gap_eV": 4.633}, "structure_from_the_learned_potentials": {"cell_angstrom": [10.5, 10.5, 28.0], "elements": "O Si Si O O Si Si O O Si O O Si O O O O O Si O O O O O O O O O Si O O Si O O O Si Si O O O Si O O O Si O O Si O O Si Si Si O Si O O O O Si O O Si Si Si O Si Si O O O O Hf Hf O Hf Hf O O O Hf Hf O O O O O O O O O O Hf O O O Hf Hf Hf O O O O O O Hf O Hf O O O O O O O O O Hf Hf Hf O O O Hf O O O Hf O O Hf Hf Hf O O Hf O O Hf O O Hf O Hf Pb Li O O Li O O Li Li Pb Li O Li", "tags": "1000101111101001001100001010101011101111000010000101110001101010001001101211121122121222121222211212211122211212112222212111111212112122221111221111111111111", "positions_angstrom": [[10.123, 0.139, 9.843], [2.773, 7.508, 6.065], [5.548, 6.995, 6.869], [3.584, 1.217, 7.81], [2.707, 1.336, 10.272], [3.217, 6.475, 8.576], [10.388, 5.156, 10.588], [4.042, 4.389, 10.218], [4.719, 10.182, 9.744], [6.183, 9.834, 10.461], [8.173, 2.47, 9.329], [2.497, 7.604, 7.665], [2.329, 1.347, 11.877], [8.548, 8.969, 5.907], [0.393, 4.509, 6.644], [9.793, 9.104, 11.931], [6.854, 7.806, 7.381], [10.115, 5.268, 9.007], [4.027, 1.101, 9.372], [6.216, 8.288, 10.731], [9.142, 8.653, 8.478], [6.147, 5.694, 6.108], [2.276, 0.732, 5.678], [8.913, 0.657, 7.444], [1.426, 4.832, 11.008], [10.33, 0.14, 5.3], [0.773, 0.862, 12.041], [8.212, 4.478, 7.351], [9.956, 0.156, 11.474], [4.796, 1.503, 5.528], [9.289, 4.063, 11.108], [2.027, 4.667, 6.598], [3.037, 6.665, 10.169], [6.864, 1.564, 14.086], [7.092, 2.742, 11.819], [0.05, 9.358, 8.898], [5.342, 3.767, 9.54], [3.257, 0.324, 12.702], [6.229, 0.164, 11.894], [1.454, 7.744, 12.521], [6.69, 4.342, 6.808], [7.545, 0.778, 5.184], [4.416, 7.71, 5.913], [2.776, 3.269, 6.188], [7.198, 1.289, 12.56], [5.593, 3.934, 7.951], [2.401, 5.958, 5.63], [9.656, 5.201, 7.459], [9.346, 6.672, 6.848], [8.739, 0.92, 12.176], [8.824, 0.057, 5.912], [3.025, 5.292, 11.134], [0.266, 7.932, 11.428], [0.835, 8.37, 9.944], [1.202, 10.078, 6.005], [2.55, 5.073, 8.086], [4.798, 6.534, 8.23], [9.957, 6.543, 11.294], [5.19, 2.186, 9.772], [6.364, 1.635, 5.941], [6.714, 4.516, 10.142], [6.475, 1.238, 7.523], [7.884, 3.426, 10.614], [3.366, 1.736, 6.295], [7.773, 1.135, 8.507], [0.888, 9.844, 7.596], [1.571, 7.281, 14.149], [8.456, 7.984, 7.173], [6.737, 3.186, 5.696], [3.711, 5.599, 12.534], [7.368, 10.484, 9.557], [1.851, 8.677, 5.412], [4.465, 4.587, 18.172], [4.596, 2.138, 22.39], [1.93, 2.572, 15.241], [7.969, 4.149, 18.173], [6.5, 7.301, 16.652], [2.845, 0.99, 22.814], [1.432, 2.326, 18.088], [0.118, 7.555, 18.148], [2.843, 10.056, 21.287], [6.348, 10.054, 21.285], [5.409, 6.265, 15.33], [4.596, 3.391, 20.808], [6.859, 0.875, 16.828], [6.348, 8.681, 22.755], [9.846, 8.68, 22.766], [8.107, 8.643, 20.804], [4.21, 0.912, 15.534], [2.843, 6.242, 22.816], [6.204, 10.066, 19.189], [4.596, 0.667, 20.999], [9.843, 4.8, 21.291], [8.095, 5.919, 20.996], [6.347, 0.989, 22.813], [3.012, 10.005, 19.191], [7.885, 0.039, 18.163], [4.595, 7.389, 22.387], [4.431, 8.475, 18.637], [1.087, 8.643, 20.804], [8.098, 3.393, 20.806], [8.158, 8.713, 17.311], [2.62, 7.647, 18.202], [6.943, 3.779, 16.499], [1.095, 0.67, 20.998], [2.842, 4.802, 21.294], [4.594, 5.916, 21.0], [1.521, 5.888, 17.911], [5.267, 6.641, 18.238], [6.347, 3.431, 22.761], [2.785, 4.839, 19.189], [8.098, 0.67, 20.995], [3.056, 7.837, 14.53], [1.708, 5.651, 14.24], [1.094, 3.392, 20.811], [2.841, 8.682, 22.755], [6.345, 6.241, 22.814], [8.098, 2.137, 22.389], [6.345, 4.803, 21.29], [9.526, 7.093, 16.361], [4.596, 8.641, 20.804], [0.124, 5.441, 16.6], [1.796, 10.22, 16.811], [2.662, 1.568, 16.663], [0.33, 7.822, 15.009], [6.29, 4.394, 19.168], [9.937, 4.348, 19.131], [8.097, 7.389, 22.386], [5.166, 8.838, 16.861], [9.841, 3.429, 22.765], [1.229, 9.269, 18.424], [3.799, 5.36, 14.651], [1.092, 7.39, 22.388], [4.354, 2.644, 17.593], [9.842, 6.237, 22.816], [9.846, 10.051, 21.289], [9.845, 0.986, 22.816], [1.093, 5.917, 21.0], [5.83, 2.14, 15.708], [7.928, 6.8, 15.259], [4.676, 3.611, 14.696], [10.481, 2.318, 19.224], [2.845, 3.432, 22.766], [1.094, 2.136, 22.393], [3.907, 8.71, 12.402], [3.703, 9.422, 15.665], [10.03, 10.42, 19.086], [2.414, 2.813, 12.536], [6.945, 5.09, 15.015], [8.035, 6.144, 17.764], [3.128, 5.294, 16.703], [3.493, 2.101, 14.01], [6.328, 6.637, 10.166], [0.649, 3.556, 13.818], [8.564, 7.463, 19.113], [8.722, 2.116, 18.277], [4.876, 1.339, 19.104]]}, "structure_after_r2SCAN": {"cell_angstrom": [10.5, 10.5, 28.0], "elements": "O Si Si O O Si Si O O Si O O Si O O O O O Si O O O O O O O O O Si O O Si O O O Si Si O O O Si O O O Si O O Si O O Si Si Si O Si O O O O Si O O Si Si Si O Si Si O O O O Hf Hf O Hf Hf O O O Hf Hf O O O O O O O O O O Hf O O O Hf Hf Hf O O O O O O Hf O Hf O O O O O O O O O Hf Hf Hf O O O Hf O O O Hf O O Hf Hf Hf O O Hf O O Hf O O Hf O Hf Pb Li O O Li O O Li Li Pb Li O Li", "tags": "1000101111101001001100001010101011101111000010000101110001101010001001101211121122121222121222211212211122211212112222212111111212112122221111221111111111111", "positions_angstrom": [[10.141, 0.116, 9.854], [2.773, 7.508, 6.065], [5.548, 6.995, 6.869], [3.584, 1.217, 7.81], [2.701, 1.287, 10.232], [3.217, 6.475, 8.576], [10.388, 5.137, 10.588], [4.0, 4.325, 10.138], [4.719, 10.127, 9.65], [6.166, 9.787, 10.388], [8.174, 2.455, 9.345], [2.497, 7.604, 7.665], [2.336, 1.309, 11.829], [8.548, 8.969, 5.907], [0.393, 4.509, 6.644], [10.022, 9.103, 12.012], [6.854, 7.806, 7.381], [10.115, 5.268, 9.007], [4.032, 1.061, 9.355], [6.222, 8.246, 10.674], [9.142, 8.653, 8.478], [6.147, 5.694, 6.108], [2.276, 0.732, 5.678], [8.913, 0.657, 7.444], [1.424, 4.779, 10.989], [10.33, 0.14, 5.3], [0.726, 1.037, 12.005], [8.212, 4.478, 7.351], [10.008, 0.137, 11.484], [4.796, 1.503, 5.528], [9.275, 4.061, 11.111], [2.027, 4.667, 6.598], [3.047, 6.624, 10.174], [6.904, 1.323, 14.051], [7.129, 2.679, 11.86], [0.05, 9.358, 8.898], [5.333, 3.719, 9.53], [3.143, 0.164, 12.61], [6.161, 0.137, 11.808], [1.579, 7.553, 12.458], [6.69, 4.342, 6.808], [7.545, 0.778, 5.184], [4.416, 7.71, 5.913], [2.776, 3.269, 6.188], [7.188, 1.178, 12.51], [5.593, 3.934, 7.951], [2.401, 5.958, 5.63], [9.656, 5.201, 7.459], [9.346, 6.672, 6.848], [8.702, 0.769, 12.122], [8.824, 0.057, 5.912], [3.03, 5.22, 11.103], [0.374, 7.884, 11.415], [0.861, 8.349, 9.912], [1.202, 10.078, 6.005], [2.55, 5.073, 8.086], [4.798, 6.534, 8.23], [9.985, 6.541, 11.282], [5.201, 2.138, 9.771], [6.364, 1.635, 5.941], [6.685, 4.461, 10.178], [6.475, 1.238, 7.523], [7.876, 3.394, 10.642], [3.366, 1.736, 6.295], [7.773, 1.135, 8.507], [0.888, 9.844, 7.596], [1.672, 7.016, 14.073], [8.456, 7.984, 7.173], [6.737, 3.186, 5.696], [3.806, 5.475, 12.466], [7.37, 10.456, 9.523], [1.851, 8.677, 5.412], [4.584, 4.138, 18.027], [4.723, 1.629, 22.268], [1.934, 2.105, 15.126], [8.078, 3.694, 18.08], [6.628, 6.838, 16.542], [2.972, 0.481, 22.692], [1.542, 1.834, 17.99], [0.212, 7.069, 18.046], [2.97, 9.547, 21.164], [6.475, 9.545, 21.163], [5.503, 5.885, 15.19], [4.723, 2.882, 20.686], [6.931, 0.446, 16.738], [6.475, 8.172, 22.633], [9.973, 8.171, 22.644], [8.234, 8.134, 20.681], [4.273, 0.467, 15.397], [2.97, 5.733, 22.693], [6.345, 9.554, 19.068], [4.723, 0.158, 20.877], [9.97, 4.292, 21.169], [8.222, 5.41, 20.873], [6.474, 0.48, 22.691], [3.135, 9.528, 19.068], [7.992, -0.42, 18.024], [4.722, 6.88, 22.265], [4.549, 7.988, 18.53], [1.214, 8.134, 20.681], [8.225, 2.884, 20.684], [8.278, 8.265, 17.146], [2.722, 7.156, 18.132], [6.961, 3.392, 16.45], [1.222, 0.161, 20.876], [2.969, 4.293, 21.171], [4.721, 5.407, 20.878], [1.601, 5.397, 17.828], [5.388, 6.164, 18.108], [6.474, 2.922, 22.639], [2.921, 4.347, 19.064], [8.225, 0.161, 20.872], [3.127, 7.584, 14.503], [1.817, 5.387, 14.134], [1.221, 2.883, 20.689], [2.968, 8.173, 22.632], [6.472, 5.732, 22.691], [8.225, 1.628, 22.266], [6.472, 4.294, 21.168], [9.639, 6.647, 16.232], [4.724, 8.132, 20.681], [0.269, 5.002, 16.436], [1.885, 9.734, 16.7], [2.705, 1.091, 16.514], [0.384, 7.494, 14.898], [6.396, 3.915, 19.062], [10.089, 3.879, 18.998], [8.224, 6.88, 22.264], [5.286, 8.378, 16.77], [9.968, 2.92, 22.642], [1.347, 8.773, 18.313], [3.884, 5.004, 14.551], [1.219, 6.881, 22.265], [4.42, 2.178, 17.455], [9.969, 5.728, 22.693], [9.973, 9.542, 21.166], [9.972, 0.477, 22.694], [1.22, 5.408, 20.877], [5.848, 1.74, 15.693], [8.049, 6.277, 15.155], [4.719, 3.24, 14.64], [10.592, 1.816, 19.115], [2.972, 2.922, 22.644], [1.222, 1.627, 22.271], [3.98, 8.603, 12.445], [3.808, 8.989, 15.64], [10.148, 9.943, 18.962], [2.556, 2.749, 12.517], [6.981, 4.639, 14.869], [8.166, 5.689, 17.673], [3.221, 4.862, 16.593], [3.562, 1.777, 13.929], [6.28, 6.555, 10.232], [0.701, 3.317, 13.814], [8.721, 6.994, 18.996], [8.84, 1.66, 18.145], [4.887, 0.882, 19.018]]}, "run_times": ["melt and quench of 2 cells with the learned potential PET-MAD, 64 runs (157 atoms): 3,296 to 5,521 s each on 4 vCPUs (AMD EPYC, Intel Xeon).", "r²SCAN relaxation, 126 runs (157 atoms): 100 to 691 s each on 16 vCPUs (AMD EPYC, Intel Xeon).", "HSE06 single point, 4 runs (157 atoms): 333 to 671 s each on 16 vCPUs (AMD EPYC, Intel Xeon)."]}